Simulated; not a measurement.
{"formula": "Ba2InNbO6", "space_group": "Fm-3m", "property": "phonon spectrum", "method": {"name": "harmonic phonons by finite displacements in r²SCAN", "program": "The DFT code for the forces and phonopy 4.13 for the interpolation, with our own scripts for the force constants and sums", "known_error": "In our tests of r²SCAN on insulators without moments, the highest optical frequency at Γ, without any longitudinal shift, was typically 1.3% from the measured one (91 crystals) and the entropy at 298 K 1.2% (62), with nine in ten within about 6 and 4%, but one soft polar mode was 30% too low."}, "notes": ["The force constants are from frozen waves at 8 distinct wavevectors, on a superlattice that is at least 23 Å across.", "The LO–TO splitting is from Born charges and ε∞ found by perturbation theory with r²SCAN.", "The sums over the modes are given whether or not the crystal survives to each temperature, and leave out anharmonicity and thermal expansion.", "An instability between the calculated wavevectors could be missed, as could a weak one to a uniform strain.", "The Debye temperature is that of a Debye spectrum with the same mean frequency, and can lie far from the usual one, which rests on the sound waves.", "The dispersion's lines are in the reciprocal axes of the conventional cell, and run from Γ up to the wave that doubles the primitive cell. At ζ = 0 the longitudinal modes have their shift for that direction.", "The remaining notes are on the crystal's structure and ground state.", "In a wide-gap oxide of Ti, V, Nb, Ta, Mo or W, the gap in r²SCAN is typically 0 to 15% below the measured edge of absorption, by our tests."], "values": {"has_imaginary_modes": false, "highest_frequency_cm-1": 797, "optical_frequencies_at_gamma_cm-1": [65, 65, 65, 108, 108, 108, 118, 118, 118, 213, 213, 213, 226, 226, 226, 304, 304, 304, 383, 383, 383, 519, 519, 560, 560, 560, 797], "frequencies_at_zone_boundary_cm-1": {"L": [84, 84, 88, 89, 89, 103, 150, 151, 151, 152, 152, 189, 198, 211, 211, 214, 270, 270, 322, 322, 356, 356, 418, 419, 470, 470, 584, 584, 737, 783], "X": [85, 86, 86, 88, 88, 103, 118, 118, 137, 142, 216, 216, 218, 230, 230, 237, 237, 261, 333, 333, 353, 353, 422, 430, 524, 549, 549, 559, 700, 775]}, "dispersion_cm-1": {"(ζ, 0, 0)": {"ζ = 0": [0, 0, 0, 65, 65, 65, 108, 108, 108, 118, 118, 138, 213, 213, 226, 226, 226, 269, 304, 304, 383, 383, 383, 412, 519, 519, 560, 560, 712, 797], "ζ = 1/2": [62, 62, 86, 97, 98, 98, 105, 121, 121, 147, 147, 175, 217, 220, 220, 241, 241, 245, 315, 315, 372, 372, 404, 417, 522, 536, 555, 555, 707, 789], "ζ = 1": [85, 86, 86, 88, 88, 103, 118, 118, 137, 142, 216, 216, 218, 230, 230, 237, 237, 261, 333, 333, 353, 353, 422, 430, 524, 549, 549, 559, 700, 775]}, "(ζ, ζ, 0)": {"ζ = 0": [0, 0, 0, 65, 65, 65, 108, 108, 108, 118, 118, 138, 213, 213, 226, 226, 226, 269, 304, 304, 383, 383, 383, 412, 519, 519, 560, 560, 712, 797], "ζ = 1/2": [75, 76, 87, 94, 98, 110, 129, 145, 151, 153, 159, 177, 195, 218, 230, 231, 255, 281, 312, 320, 358, 363, 414, 422, 470, 531, 553, 584, 725, 783], "ζ = 1": [85, 86, 86, 88, 88, 103, 118, 118, 137, 142, 216, 216, 218, 230, 230, 237, 237, 261, 333, 333, 353, 353, 422, 430, 524, 549, 549, 559, 700, 775]}, "(ζ, ζ, ζ)": {"ζ = 0": [0, 0, 0, 65, 65, 65, 108, 108, 108, 118, 118, 138, 213, 213, 226, 226, 226, 269, 304, 304, 383, 383, 383, 412, 519, 519, 560, 560, 712, 797], "ζ = 1/4": [56, 56, 94, 101, 102, 102, 106, 120, 120, 131, 131, 139, 213, 213, 213, 252, 252, 255, 305, 305, 375, 375, 398, 419, 492, 492, 575, 575, 723, 792], "ζ = 1/2": [84, 84, 88, 89, 89, 103, 150, 151, 151, 152, 152, 189, 198, 211, 211, 214, 270, 270, 322, 322, 356, 356, 418, 419, 470, 470, 584, 584, 737, 783]}}, "density_of_states": {"bin_width_cm-1": 40, "percent_of_modes": [0, 3, 18, 12, 8, 11, 7, 3, 8, 3, 6, 1, 4, 4, 5, 0, 0, 2, 2, 3]}, "mean_frequency_cm-1": 289, "mean_frequency_by_element_cm-1": {"Ba": 100, "In": 186, "Nb": 258, "O": 375}, "debye_temperature_of_the_mean_frequency_K": 555, "widest_gap_cm-1": 116, "branch_groups": [{"branches": 18, "range_cm-1": [0, 285], "kinetic_energy_percent": {"O": 42, "Ba": 33, "In": 16}}, {"branches": 6, "range_cm-1": [301, 430], "kinetic_energy_percent": {"O": 77, "Nb": 19}}, {"branches": 4, "range_cm-1": [470, 584], "kinetic_energy_percent": {"O": 97}}, {"branches": 1, "range_cm-1": [700, 737], "kinetic_energy_percent": {"O": 94}}, {"branches": 1, "range_cm-1": [773, 797], "kinetic_energy_percent": {"O": 99}}], "zero_point_energy_meV_per_atom": 53.8, "vibrational_free_energy_meV_per_atom": {"50 K": 54, "100 K": 51, "200 K": 38, "298 K": 17, "600 K": -87, "1000 K": -282}, "vibrational_entropy_J_per_K_mol_atoms": {"50 K": 2.1, "100 K": 7.3, "200 K": 17.1, "298 K": 24.8, "600 K": 40.4, "1000 K": 52.7}, "isochoric_heat_capacity_J_per_K_mol_atoms": {"50 K": 4.6, "100 K": 10.7, "200 K": 17.5, "298 K": 20.6, "600 K": 23.6, "1000 K": 24.4}, "isochoric_specific_heat_at_298_K_J_per_g_K": 0.356, "mean_on_site_force_constant_N_per_m": {"Ba": 97, "In": 272, "Nb": 451, "O": 167}, "rms_displacement_along_one_axis_at_298_K_Å": {"Ba": 0.082, "In": 0.056, "Nb": 0.055, "O": 0.094}, "rms_displacement_along_one_axis_at_0_K_Å": {"Ba": 0.037, "In": 0.03, "Nb": 0.03, "O": 0.062}}, "structure": {"cell": {"a": 8.307}, "sites": [["Ba", "8c", 0.25, 0.25, 0.25], ["In", "4a", 0, 0, 0], ["Nb", "4b", 0.5, 0.5, 0.5], ["O", "24e", 0.2603, 0, 0]], "relaxed_in": "r²SCAN", "starting_structure": "a calculated one from the Materials Project"}, "ground_state": {"method": "r²SCAN", "program": "dft", "energy_above_hull_meV_per_atom": 0, "magnetic_order": "none"}, "notes_on_the_results": {"notes": ["The optical frequencies at Γ are without the shift of the longitudinal modes, which takes none above the highest.", "The zone's boundary is listed only where a wave doubles the cell. The softest mode there has 90% of its kinetic energy on Ba, and moves the atoms mostly across the wavevector. Ba moves furthest."]}, "run_times": {"this_property": ["r²SCAN single point, 13 runs: from 9 s (10 atoms, 4×4×4 k-mesh) to 25 s (20 atoms, 32 k-points) on 4 vCPUs (AMD EPYC), summing to 4.0 min.", "r²SCAN single point, 25 runs (40 atoms, 16 k-points): 11 to 18 s each on 16 vCPUs (AMD EPYC), summing to 6.1 min.", "r²SCAN DFPT permittivity and Born charges with their ground state (10 atoms, 4×4×4 k-mesh, further k-points of its own for the field's response): 10 s on 4 vCPUs (Intel Xeon 6975P-C).", "phonopy, phonon spectrum and thermal properties from given force constants (10 atoms): 2 s on 4 vCPUs (Intel Xeon).", "phonopy, phonon density of states from given force constants (10 atoms): 2 s on 4 vCPUs (Intel Xeon).", "phonopy, phonon dispersion from given force constants (10 atoms): 1 s on 4 vCPUs (Intel Xeon).", "Together these used 1.9 vCPU-hours."]}}